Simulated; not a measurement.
{"formula": "K2USe3", "space_group": "C2/m", "property": "relaxed structure and formation energy", "method": {"name": "r²SCAN+rVV10", "program": "dft", "known_error": "On compounds of Pa to Cm in our tests, with or without rVV10, it missed over 50 measured formation enthalpies by 0.07 to 0.08 eV per atom and 147 volumes by 2.2% on average. Its competing phases and elements may have used any of our builds. Put on one zero, their energies agreed within 0.13 meV per atom in nine of ten, but about one magnetic run in fifty ended in another state."}, "notes": ["A learned potential took the relaxation's first steps, and DFT finished it. No distortion of lower symmetry was looked for, except any that an order of spins or orbitals brings, so the crystal may be unstable against one.", "The values with spin–orbit coupling rest on a further run, with no atom moved and the spins started along c. All the others leave it out. With Pa to Cm we haven't tested the coupling's effect on the formation energy against measurement, and it can differ much between functionals and between programs.", "The hull is built from a list of measured and predicted phases of these elements, in the same method. Most of those were relaxed by a learned potential and then loosely by DFT, which in a few left the potential's cell as it was.", "In our tests the cohesive energies of Th to Cm missed by up to 1 eV per atom.", "A label such as K1 counts that element's sites, in the structure's order.", "The formation energy is relative to bcc K, α-U and trigonal Se.", "Our list of phases has no other structure of this formula, so none was compared.", "A partly filled 5f shell has several states in r²SCAN, and a calculation can end in one that is up to 0.1 eV per atom above the lowest, with another gap and another ranking of the magnetic orders.", "The moments on uranium are the spins alone, without the orbital moment, which opposes the spin and is usually as large or larger. The real moments on uranium, and their order, may be quite different, or they may vanish.", "Uranium has no stable isotope, so this crystal is radioactive.", "Its two gaps alone don't show whether spin–orbit coupling has inverted the bands.", "r²SCAN+rVV10 can give a metal moments that are too large, or that the real one lacks, and can choose the wrong order."], "caution": "Some of these results are doubtful; see the notes after them.", "structure": {"cell": {"a": 7.506, "b": 12.979, "c": 7.936, "beta": 108.52}, "sites": [["K", "2a", 0, 0, 0], ["K", "2d", 0, 0.5, 0.5], ["K", "4g", 0, 0.3455, 0], ["U", "4h", 0, 0.1678, 0.5], ["Se", "4i", 0.2021, 0, 0.7093], ["Se", "8j", 0.2428, 0.1851, 0.2868]], "relaxed_in": "r²SCAN+rVV10", "before_relaxation": {"source": "a calculated one, made by putting other elements into a structure from the Materials Project or the Crystallography Open Database and relaxing it with the learned potential PET-OMat", "space_group": "C2/m", "cell": {"a": 7.576, "b": 13.127, "c": 8.09, "beta": 108.58}, "sites": [["K", "2a", 0, 0, 0], ["K", "2d", 0, 0.5, 0.5], ["K", "4g", 0, 0.3444, 0], ["U", "4h", 0, 0.1676, 0.5], ["Se", "4i", 0.1978, 0, 0.7062], ["Se", "8j", 0.2416, 0.1868, 0.2917]]}}, "values": {"formation_energy_eV_per_atom": -1.607, "energy_above_hull_meV_per_atom": 0, "cohesive_energy_eV_per_atom": 4.27, "band_gap_eV": 0.0, "states_at_fermi_level_per_eV_per_atom": 0.16, "unenhanced_sommerfeld_coefficient_mJ_per_K2_per_mol_of_atoms": 0.38, "density_g_per_cm3": 5.01, "volume_Å3_per_atom": 30.55, "magnetic_order": "ferromagnetic", "kind_of_order_is_decided_in_this_method": false, "net_moment_μB_per_formula_unit": 2.0, "formation_energy_with_spin_orbit_eV_per_atom": -1.61, "band_gap_with_spin_orbit_eV": 0.12, "dimensions_of_bonding": 3, "is_polar": false, "nearest_neighbours_Å": {"U–Se": 2.86, "K–Se": 3.14}, "neighbours": {"K1": "6 Se (2 at 3.14 and 4 at 3.41 Å) [KSe₆ octahedron, angles 78 to 102°]", "K2": "6 Se (2 at 3.18 and 4 at 3.21 Å) [KSe₆ octahedron, angles 83 to 97°]", "K3": "6 Se (2 at 3.19, 2 at 3.33 and 2 at 3.44 Å) [KSe₆ octahedron, angles 77 to 106°]", "U": "6 Se at 2.86 Å [USe₆ octahedron, angles 81 to 96°]", "Se1": "2 U at 2.86 Å and 4 K (1 at 3.14, 1 at 3.18 and 2 at 3.33 Å)", "Se2": "2 U at 2.86 Å (98° apart) and 4 K at 3.19 to 3.44 Å"}, "lowest_mixture_of_other_formulas": [{"formula": "K3USe4", "space_group": "P2/c", "share_of_atoms": 0.667, "formation_energy_eV_per_atom": -1.505, "structure_is_from": "Alexandria"}, {"formula": "KUSe2", "space_group": "R-3m", "share_of_atoms": 0.333, "formation_energy_eV_per_atom": -1.63, "structure_is_from": "Alexandria"}], "energy_above_that_mixture_meV_per_atom": -60}, "notes_on_the_results": {"notes": ["The states at the Fermi level are averaged over about 0.1 eV. Its bands overlap so little that this average may be what gives it most of them, so they and the Sommerfeld coefficient are only rough.", "Through its 6 Se, U shares edges with 3 U. That count leaves out K.", "The relaxed crystal is itself among the listed phases, one built by analogy with a form of K₂UTe₃.", "The magnetic order is undecided, since an order that lay near or below parallel spins in rougher runs has no final run on this structure.", "Any gap is under 0.05 eV, as the valence and conduction bands touch or nearly do. r²SCAN puts the filled 5f levels of uranium too high and the empty ones too low, which can close a gap, and then makes its magnetic order unreliable.", "Its bands, in r²SCAN+rVV10, touch or overlap only slightly, and that functional can close a real gap."]}, "run_times": {"relaxation_and_ground_state": ["The learned potential PET-OMat, first guess at the structure, which DFT may not use (12 atoms): 10 s on 4 vCPUs (AMD EPYC).", "r²SCAN+rVV10 single point (12 atoms, 3×3×3 k-mesh, spin-polarised): 87 s on 4 vCPUs (Intel Xeon).", "r²SCAN+rVV10 single point, 16 runs: from 6 s (12 atoms, 100 k-points, light settings) to 1.7 min (24 atoms, 140 k-points, spin-polarised) on 16 vCPUs, summing to 11 min.", "r²SCAN+rVV10 relaxation, 6 runs (spin-polarised): from 2.3 min (24 atoms, 72 k-points, 2 steps) to 11 min (24 atoms, 60 k-points, 4 steps) on 16 vCPUs, summing to 31 min.", "r²SCAN+rVV10 single point, 7 runs (spin-polarised): from 16 s (12 atoms, 96 k-points, light settings) to 72 s (12 atoms, 294 k-points) on 16 vCPUs, summing to 3.7 min.", "r²SCAN+rVV10 single point with band energies, 3 runs (12 atoms, 294 k-points, spin-polarised): from 86 s (bands at 51 k-points) to 2.8 min (bands at 382 k-points) on 16 vCPUs, summing to 5.7 min.", "r²SCAN+rVV10 single point with density of states (12 atoms, 4×4×4 k-mesh, 8×8×8 k-mesh for the density of states, spin-polarised): 62 s on 16 vCPUs (AMD EPYC).", "r²SCAN+rVV10+SOC single point with density of states (12 atoms, 4×4×4 k-mesh, 8×8×8 k-mesh for the density of states): 17 min on 16 vCPUs (Intel Xeon).", "r²SCAN+rVV10+SOC single point with band energies, 2 runs (12 atoms, 4×4×4 k-mesh): 39 s (bands at 18 k-points) and 45 s (with a search for the band edges over many further k-points) on 16 vCPUs (AMD EPYC).", "Together these used 19 vCPU-hours."]}}